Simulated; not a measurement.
{"title": "HCl splitting its H–Cl bond, from starts over Ta and N, on bare cubic TaN(100), distorted", "sort": "an etchant's dissociation", "process": "chemical etching, by neutral molecules or atoms in a vacuum, with no ions, light or solvent", "equation": "the surface + HCl(g) → Cl (on 1 Ta) + H (on 1 N)", "notation": "A star marks an atom that is bound to the rest of the solid, a dot a dangling bond, and (g) one molecule or atom in the gas.", "surface": "bare cubic TaN(100), distorted.", "molecules": ["HCl, hydrogen chloride"], "series": [{"series": "A molecule parts over two of the surface's atoms (the proton's relay: none; the surface: bare cubic TaN(100), distorted; the atoms to which its halves are drawn: Ta and N)", "what_changes": "the etchant", "here": "HCl"}, {"series": "A molecule parts over two of the surface's atoms (the etchant: HCl; the proton's relay: none; the atoms to which its halves are drawn: a cation and N)", "what_changes": "the surface and its site", "here": "bare cubic TaN(100), distorted; Ta and N"}], "method": {"slab": "The slab was cut from the bulk crystal, with 3 atomic layers. The lowest is held at the bulk's places. The best arrangements from annealing with the learned potential PET-MAD-S were at most 0.01 eV lower in DFT. For this record DFT relaxed all but the 32 held atoms of the slab's 96 (Ta₄₈N₄₈), in a periodic cell of 12.41 by 12.41 Å at 90° (1.54 nm²) that is 20 Å high.", "dft": "Plane-wave PAW DFT, with a cutoff of 510 eV (around which the plane waves fade out), a 3×3 mesh of k-points centred on Γ, Gaussian smearing of 0.2 eV and a dipole correction. Each gas is one molecule in a box, at the same cutoff. Structures were converged on r²SCAN+rVV10's own forces, to 0.03 eV/Å unless a doubt says otherwise, by our optimiser, in which a learned potential only chooses the next point. Each energy is then a single point with a search for lower electronic states, magnetic ones included. The values in rev-vdW-DF2 and RPBE are such single points on r²SCAN+rVV10's structures, and not those methods' own minima or saddles. RPBE has no dispersion term, so can put a state that dispersion binds, as it does a large adsorbed molecule, far too high.", "search": "Paths were searched with the potential PET-MAD (PET-MAD-S 1.6, learned from r²SCAN without spin), with D3(BJ) added. From 4 choices of reacting atoms it relaxed 80 poses with the bonds half made, tried to climb from 3 of them to saddles, and drove the bonds from 10 other starts, and found 10 paths, repeats included. One of the lowest paths was then tried in DFT. A lower path, or another reaction altogether, may exist. Any barrier between the gas and the path's start wasn't searched for in DFT. Beside those counts, a second search from 23 new starts, with another learned potential, offered DFT two further paths.", "zero_point_terms": "They are harmonic, from the vibrations of 12 atoms at and around the reacting bonds, with all the others held."}, "known_errors": ["This sort of step hasn't been checked against measurements. Where 17 saddles from the same search were set against experiments, mostly for small molecules on silicon and metals, r²SCAN+rVV10's energy from the gas was off by 0.38 eV on average (70% of their mean size), and too low in 16. In a related check of 14 measured bonds of H, O, Cl and I atoms to metals, r²SCAN+rVV10 overbound by a mean 12% (28% in the four with a halogen), where RPBE erred by 5%.", "In a random 44 steps with a whole barrier, a harder search from another seed moved that by a mean 0.04 eV (3%), and lowered no highest saddle by over 0.05 eV, but in two it found only a barrier 0.3 or 0.5 eV (5 or 48%) higher. Of eight with a partial or stray path, it lowered one by 1.05 eV (75% of those barriers' mean). Of 11 with no barrier, it gave a saddle in one. ", "Energies are electronic ones, extrapolated to no smearing, with no zero-point, thermal or entropy terms and no spin–orbit coupling. They hold for this slab and coverage, and the slab's size wasn't varied for this case."], "doubts": ["Real cubic TaN has vacancies. This perfect, thin slab distorts, which lifts one top N in four and lowers the energy by about 0.17 eV for each top Ta. That pattern is this cell's, not a measured one, and an adsorbate can change it.", "Some of these results are doubtful; see the notes after them."], "reacting_bonds": {"mechanism_searched": "The molecule's Cl is drawn towards Ta, but may end elsewhere. Its H is drawn towards N, but may end elsewhere.", "site_and_mechanism": "over two bonded atoms", "bonds_to_break": ["Cl97–H98"], "pairs_that_the_search_drew_together": ["Ta65–Cl97", "N96–H98"]}, "outcome": "No barrier was found along this path. DFT followed it downhill to the reacted state. It starts 0.09 eV below the reactants apart, with the gas's nearest atom 2.6 Å from one of the surface's.", "values": [{"quantity": "barrier from the path's start to its end", "definition": "No saddle was found, in r²SCAN+rVV10. The other methods didn't test that.", "eV": {"r²SCAN+rVV10": 0.0}}, {"quantity": "reaction energy", "definition": "The energy of the path's end less that of the reactants apart. It's negative where the step releases energy. The product is the minimum in which this path ends, and may not be the lowest.", "eV": {"r²SCAN+rVV10": -2.28, "rev-vdW-DF2": -1.99, "RPBE": -1.61}, "agreement": "The slab's 2 methods with dispersion agree on the sign, and span 0.29 eV, or 13% of r²SCAN+rVV10's value. RPBE, without dispersion, has the same sign as r²SCAN+rVV10.", "zero_point_term_to_add_eV": {"r²SCAN+rVV10": 0.16}}], "notes": ["In rev-vdW-DF2 the atoms' moments differ much from r²SCAN+rVV10's in the surface before the step and the path's end.", "RPBE's values are less sure, since the program warned of the path's end (density in vacuum).", "In RPBE the atoms' moments differ much from r²SCAN+rVV10's in the surface before the step and the path's end."], "states": {"about": "All of these are r²SCAN+rVV10's, unless a key names another method. An atom's number is its place in the cell, and a bonded neighbour is any atom within about 1.3 times the sum of the covalent radii, which at a saddle can be a mere contact. Energies count from the surface before the step, with any arriving gas far away. Stiff vibrations are the harmonic ones above 1300 cm⁻¹, of the atoms around the reacting bonds alone. Atoms' moments are Hirshfeld's. Where a molecule has no bound empty level, its LUMO is a state of its box. A d band's centre is taken from 10 eV below the Fermi level to 5 eV above. The dipole is the whole cell's, and is positive where its positive end is on top.", "in_order": [{"state": "the surface before the step", "is": "a minimum", "bonded_neighbours_Å": {"Ta65": "N49 2.13, N81 2.15, N84 2.21, N93 2.26, N96 2.31", "N96": "Ta33 2.21, Ta77 2.26, Ta80 2.26, Ta65 2.31, Ta68 2.31"}, "bader_charges_e": {"Ta65": 1.81, "N96": -1.77}, "moments_muB": {"cell": 0.12, "Ta65": 0.01, "N96": 0.0}, "work_function_eV": 3.34, "d_band_centres_from_the_fermi_level_eV": {"Ta65": -0.02}, "dipole_e_Å": 0.33}, {"state": "the arriving gas", "is": "a molecule of HCl", "lengths_Å": {"Cl97–H98": 1.28}, "stiff_vibrations_per_cm": [2972], "bonded_neighbours_Å": {"Cl97": "H98 1.28", "H98": "Cl97 1.28"}, "bader_charges_e": {"Cl97": -0.29, "H98": 0.29}, "homo_lumo_gap_eV": {"r²SCAN+rVV10": 7.77}}, {"state": "the path's start", "is": "no minimum, but the point from which DFT's free relaxation began, as the potential's search placed it", "energy_eV": -0.09, "lengths_Å": {"Cl97–H98": 1.29, "Ta65–Cl97": 4.13, "N96–H98": 2.62}}, {"state": "the path's end", "is": "a minimum", "energy_eV": -2.28, "lengths_Å": {"Cl97–H98": 2.62, "Ta65–Cl97": 2.42, "N96–H98": 1.03}, "stiff_vibrations_per_cm": [3296], "bonded_neighbours_Å": {"Ta65": "N93 2.18, N84 2.23, N49 2.29, N96 2.32, N81 2.37, Cl97 2.42", "N96": "H98 1.03, Ta80 2.22, Ta68 2.26, Ta77 2.27, Ta65 2.32", "Cl97": "Ta65 2.42", "H98": "N96 1.03"}, "bader_charges_e": {"Ta65": 1.94, "N96": -1.53, "Cl97": -0.69, "H98": 0.36, "sum over the atoms from the gas": -0.33}, "moments_muB": {"cell": 0.24, "Ta65": 0.0, "N96": 0.0, "Cl97": 0.0, "H98": 0.0}, "work_function_eV": 3.64, "dipole_e_Å": 0.19, "other_bonds_since_the_reactants": "Ta33–N96 and Ta43–N86 parted"}]}, "structures": {"about": "Positions in Å of the reacting groups and the atoms that hold them, with the vacuum along +z. The minima and saddles are r²SCAN+rVV10's. The slab is periodic in its plane, so two bonded atoms may be printed a cell apart.", "the path's start": "Ta33 3.20 3.01 8.17; N49 4.46 4.85 8.10; Ta65 4.70 4.61 10.17; Ta68 4.62 1.58 10.19; Ta77 1.53 4.68 10.19; Ta80 1.61 1.51 10.17; N81 6.19 6.22 10.50; N84 6.23 3.07 10.49; N93 3.13 6.18 10.51; N96 3.09 3.12 10.56; Cl97 4.07 3.68 14.15; H98 3.32 3.32 13.16", "the path's end": "Ta33 3.17 3.11 8.25; N49 4.64 4.81 8.17; Ta65 4.53 4.55 10.44; Ta68 4.52 1.64 10.27; Ta77 1.67 4.54 10.25; Ta80 1.64 1.59 10.23; N81 6.22 6.21 10.29; N84 6.21 3.08 10.32; N93 3.12 6.20 10.54; N96 3.01 3.01 11.25; Cl97 4.95 4.72 12.82; H98 3.05 3.01 12.28"}, "notes_on_the_results": {"doubts": ["By the path's end, Ta43–N86 parted too. The search didn't ask for that, and the energies include it.", "The program warned of the electronic state or energy of the path's start (changed order, density in vacuum, unconfirmed state).", "The program warned of the electronic state or energy of the path's end (changed order)."]}, "run_times": ["search for the step's paths with the learned potential PET-MAD and D3(BJ) (98 atoms): 306 s on 16 vCPUs (Intel Xeon).", "starts for a second search with the learned potential PET-MAD and D3(BJ) (98 atoms): 221 s on 8 vCPUs (AMD EPYC).", "searches for saddles and their ends with a learned potential, and not DFT (98 atoms): 14 s on one shared H100.", "single points on a second search's paths with the learned potential PET-MAD and D3(BJ) (98 atoms): 195 s on 4 vCPUs (AMD EPYC).", "r²SCAN+rVV10 relaxation, with the learned potential PET-MAD choosing the steps (96 atoms): 304 s on 16 vCPUs (AMD EPYC).", "r²SCAN+rVV10 single point, with a search for lower electronic states (96 atoms): 5,437 s on 16 vCPUs (AMD EPYC).", "r²SCAN+rVV10 relaxation of a molecule in the DFT code, with the learned potential PET-MAD choosing the steps (2 atoms): 11 s on 8 vCPUs (AMD EPYC).", "r²SCAN+rVV10 single point of a molecule in the DFT code, with a search for lower electronic states (2 atoms): 14 s on 8 vCPUs (AMD EPYC).", "r²SCAN+rVV10 search for saddles and their ends in the DFT code, with the learned potential PET-MAD choosing the steps (98 atoms): 9,920 s on 32 vCPUs (Intel Xeon).", "r²SCAN+rVV10 single point, with a search for lower electronic states, 2 runs (98 atoms): 1,948 to 2,983 s each on 32 vCPUs (AMD EPYC, Intel Xeon).", "rev-vdW-DF2 single point of a molecule in the DFT code, with a search for lower electronic states (2 atoms): 8 s on 8 vCPUs (AMD EPYC).", "RPBE single point of a molecule in the DFT code, with a search for lower electronic states (2 atoms): 5 s on 8 vCPUs (AMD EPYC).", "rev-vdW-DF2 single point, with a search for lower electronic states, 2 runs (96 to 98 atoms): 406 to 546 s each on 32 vCPUs (Intel Xeon).", "RPBE single point, with a search for lower electronic states, 2 runs (96 to 98 atoms): 759 to 791 s each on 32 vCPUs (AMD EPYC, Intel Xeon).", "r²SCAN+rVV10 force constants by finite differences in the DFT code (98 atoms): 6,906 s on 32 vCPUs (AMD EPYC).", "r²SCAN+rVV10 force constants by finite differences in the DFT code (2 atoms): 21 s on 8 vCPUs (AMD EPYC).", "r²SCAN+rVV10 force constants by finite differences in the DFT code (96 atoms): 3,089 s on 16 vCPUs (AMD EPYC)."]}